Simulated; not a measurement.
{"formula": "AlNbO4", "space_group": "C2/m", "property": "infrared spectrum", "method": {"name": "r²SCAN, from the harmonic vibrations at Γ and the Born charges", "program": "dft", "known_error": "In our tests of r²SCAN on 200 measured infrared and Raman lines of 41 crystals, half of the frequencies were within 1.6% and nine in ten within 7%, soft ones worst, but no intensity was compared with a measurement."}, "notes": ["By symmetry, the optical modes are 12Ag + 6Bg, seen in Raman spectra alone; and 5Au + 10Bu, seen in infrared spectra alone.", "Only a few kinds of bond are examined in naming a mode's motion, so it may also stretch others.", "The lines are at their harmonic, transverse frequencies. Stability away from Γ wasn't calculated. Intensities are areas, averaged over directions and for a mole of the formula as it's written. A relative one has the largest as 100, and is null where symmetry forbids the line. Brackets give the direction of the field that is absorbed. Only the main shares of the kinetic energy are given.", "The remaining notes are on the crystal's structure and ground state.", "A crystal with this formula and space group has been made, but this one began from another, predicted structure, and needn't have the same arrangement of atoms.", "In a wide-gap oxide of Ti, V, Nb, Ta, Mo or W, the gap in r²SCAN is typically 0 to 15% below the measured edge of absorption, by our tests."], "caution": "The crystal's structure or ground state is in some doubt; see the notes after the results.", "structure": {"cell": {"a": 11.828, "b": 3.769, "c": 6.611, "beta": 105.91}, "sites": [["Al", "4i", 0.0994, 0, 0.1814], ["Nb", "4i", 0.1905, 0, 0.7521], ["O", "4i", 0.0624, 0, 0.8778], ["O", "4i", 0.1291, 0, 0.4748], ["O", "4i", 0.2659, 0, 0.1721], ["O", "4i", 0.3651, 0, 0.8056]], "relaxed_in": "r²SCAN", "starting_structure": "a calculated one from the Materials Project"}, "values": {"infrared_active_lines": 15, "strongest_line_cm-1": 516, "its_intensity_km_per_mol": 1417, "total_intensity_km_per_mol": 6708, "highest_polar_longitudinal_frequency_cm-1": 1036, "lines": [{"frequency_cm-1": 134, "symmetry": "Bg", "relative_intensity": null, "raman_active": true, "kinetic_energy": "Nb 82%"}, {"frequency_cm-1": 142, "symmetry": "Ag", "relative_intensity": null, "raman_active": true, "kinetic_energy": "Nb 62%, O 31%"}, {"frequency_cm-1": 179, "symmetry": "Ag", "relative_intensity": null, "raman_active": true, "kinetic_energy": "Nb 54%, O 34%"}, {"frequency_cm-1": 204, "symmetry": "Au (∥ b)", "relative_intensity": 12, "raman_active": false, "kinetic_energy": "Nb 42%, O 29%, Al 29%"}, {"frequency_cm-1": 208, "symmetry": "Ag", "relative_intensity": null, "raman_active": true, "kinetic_energy": "O 64%, Nb 19%, Al 17%"}, {"frequency_cm-1": 224, "symmetry": "Bg", "relative_intensity": null, "raman_active": true, "kinetic_energy": "O 48%, Al 46%"}, {"frequency_cm-1": 237, "symmetry": "Bu (⊥ b)", "relative_intensity": 5, "raman_active": false, "kinetic_energy": "O 86%"}, {"frequency_cm-1": 286, "symmetry": "Au (∥ b)", "relative_intensity": 5, "raman_active": false, "kinetic_energy": "O 94%"}, {"frequency_cm-1": 288, "symmetry": "Bu (⊥ b)", "relative_intensity": 8, "raman_active": false, "kinetic_energy": "O 96%"}, {"frequency_cm-1": 291, "symmetry": "Bg", "relative_intensity": null, "raman_active": true, "kinetic_energy": "O 95%"}, {"frequency_cm-1": 310, "symmetry": "Bg", "relative_intensity": null, "raman_active": true, "kinetic_energy": "O 65%, Al 32%"}, {"frequency_cm-1": 315, "symmetry": "Ag", "relative_intensity": null, "raman_active": true, "kinetic_energy": "O 90%"}, {"frequency_cm-1": 334, "symmetry": "Bu (⊥ b)", "relative_intensity": 3, "raman_active": false, "kinetic_energy": "O 61%, Nb 25%"}, {"frequency_cm-1": 363, "symmetry": "Au (∥ b)", "relative_intensity": 33, "raman_active": false, "kinetic_energy": "O 56%, Al 44%"}, {"frequency_cm-1": 381, "symmetry": "Ag", "relative_intensity": null, "raman_active": true, "kinetic_energy": "O 78%, Al 21%"}, {"frequency_cm-1": 386, "symmetry": "Bu (⊥ b)", "relative_intensity": 12, "raman_active": false, "kinetic_energy": "O 53%, Al 32%"}, {"frequency_cm-1": 386, "symmetry": "Ag", "relative_intensity": null, "raman_active": true, "kinetic_energy": "O 89%", "motion": "stretches Al–O"}, {"frequency_cm-1": 438, "symmetry": "Bu (⊥ b)", "relative_intensity": 38, "raman_active": false, "kinetic_energy": "Al 54%, O 42%", "motion": "stretches Al–O"}, {"frequency_cm-1": 457, "symmetry": "Ag", "relative_intensity": null, "raman_active": true, "kinetic_energy": "Al 49%, O 36%, Nb 15%", "motion": "stretches Al–O"}, {"frequency_cm-1": 469, "symmetry": "Bu (⊥ b)", "relative_intensity": 56, "raman_active": false, "kinetic_energy": "O 56%, Al 37%", "motion": "stretches Al–O"}, {"frequency_cm-1": 502, "symmetry": "Ag", "relative_intensity": null, "raman_active": true, "kinetic_energy": "Al 59%, O 25%, Nb 16%", "motion": "stretches Al–O"}, {"frequency_cm-1": 516, "symmetry": "Au (∥ b)", "relative_intensity": 100, "raman_active": false, "kinetic_energy": "O 89%", "motion": "stretches Al–O"}, {"frequency_cm-1": 516, "symmetry": "Bg", "relative_intensity": null, "raman_active": true, "kinetic_energy": "O 86%", "motion": "stretches Al–O"}, {"frequency_cm-1": 531, "symmetry": "Ag", "relative_intensity": null, "raman_active": true, "kinetic_energy": "O 92%", "motion": "stretches Al–O"}, {"frequency_cm-1": 537, "symmetry": "Bu (⊥ b)", "relative_intensity": 35, "raman_active": false, "kinetic_energy": "O 67%, Nb 24%", "motion": "stretches Nb–O"}, {"frequency_cm-1": 571, "symmetry": "Ag", "relative_intensity": null, "raman_active": true, "kinetic_energy": "O 78%, Al 18%", "motion": "stretches Nb–O and Al–O"}, {"frequency_cm-1": 575, "symmetry": "Bu (⊥ b)", "relative_intensity": 61, "raman_active": false, "kinetic_energy": "O 85%", "motion": "stretches Nb–O"}, {"frequency_cm-1": 700, "symmetry": "Au (∥ b)", "relative_intensity": 29, "raman_active": false, "kinetic_energy": "O 97%", "motion": "stretches Nb–O"}, {"frequency_cm-1": 721, "symmetry": "Bu (⊥ b)", "relative_intensity": 30, "raman_active": false, "kinetic_energy": "O 93%", "motion": "stretches Nb–O and Al–O"}, {"frequency_cm-1": 722, "symmetry": "Bg", "relative_intensity": null, "raman_active": true, "kinetic_energy": "O 97%", "motion": "stretches Nb–O"}, {"frequency_cm-1": 826, "symmetry": "Ag", "relative_intensity": null, "raman_active": true, "kinetic_energy": "O 92%", "motion": "stretches Nb–O"}, {"frequency_cm-1": 936, "symmetry": "Ag", "relative_intensity": null, "raman_active": true, "kinetic_energy": "O 91%", "motion": "stretches Nb–O"}, {"frequency_cm-1": 945, "symmetry": "Bu (⊥ b)", "relative_intensity": 48, "raman_active": false, "kinetic_energy": "O 92%", "motion": "stretches Nb–O"}]}, "ground_state": {"method": "r²SCAN", "program": "dft", "energy_above_hull_meV_per_atom": 51, "magnetic_order": "none"}, "notes_on_the_results": {"notes": ["The Born charges, as means over directions and each element's atoms, are 3.50 for Al, 5.17 for Nb and −2.17 for O. A line's dipole needn't follow from the mean Born charges, since their principal values run from 4.29 to 6.23 for Nb and from −4.64 to −0.94 for O.", "The remaining notes are on the crystal's structure and ground state.", "The crystal lies 51 meV per atom above another structure of this formula, one from the Materials Project in space group C2/m too but with its atoms arranged differently."]}, "run_times": {"this_property": ["r²SCAN DFPT Γ-point phonons, permittivity and Born charges with their ground state (12 atoms, 72 k-points, further k-points of its own for the field's response): 18 s on 16 vCPUs (AMD EPYC)."]}}